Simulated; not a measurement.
{"formula": "BP", "space_group": "F-43m", "property": "the optical frequencies, with the atoms that move in each", "method": {"name": "lattice dynamics at Γ, starting from the crystal as relaxed in HSE06+D3", "program": "our DFT code", "run_in": "HSE06+D3", "as_run": ["Our DFT code calculated the vibrations at Γ by perturbation theory in HSE06+D3, for the relaxed crystal."], "in_general": "The harmonic frequencies at the zone centre of the primitive cell are calculated in the ground state's own method and magnetic order, for a metal or an insulator. They leave out the longitudinal shift, anharmonicity and the rest of the zone, so they can't show that a crystal is stable. Against 15 or more crystals' measurements, r²SCAN's and HSE06's highest frequency was typically 2 or 3% off, more if soft. Our DFT code gives the force constants, or VASP the forces on displaced atoms, from which our own scripts take them. The scripts impose the crystal's symmetry and the acoustic sum rule, and find the modes."}, "notes": ["Our DFT code calculated the vibrations at Γ by perturbation theory in HSE06+D3, for the relaxed crystal."], "structure": {"cell": {"a": 4.485}, "sites": [["B", "4a", 0, 0, 0], ["P", "4c", 0.25, 0.25, 0.25]], "relaxed_in": "HSE06+D3", "starting_structure": "a measured one from the Crystallography Open Database"}, "values": {"lowest_optical_vibration_at_Γ_in_cm⁻¹": 865, "highest_vibration_at_Γ_without_the_longitudinal_shift_in_cm⁻¹": 865}, "notes_on_the_results": {"notes": ["Optical vibrations at Γ in cm⁻¹: 865 (×3). Its kinetic energy is 74% B and 26% P. In a polar crystal these are the transverse frequencies.", "Each element's frequency in cm⁻¹, if one of its atoms moved in every primitive cell, all in step, with the other atoms held, as a root mean square over sites and directions: B 745 and P 440. That leaves out the forces between an atom and its own copies, the nearest 3.2 Å away, so an atom that moved alone could be far faster. The root mean square of all the frequencies at Γ, with the three acoustic ones as zero, is 612 cm⁻¹."]}, "run_times": {"this_calculation": ["Our DFT code, HSE06+D3 DFPT Γ-point phonons with their ground state (2 atoms, 7×7×7 k-mesh): 26 s on 16 vCPUs (Intel Xeon)."]}}